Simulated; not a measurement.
{"formula": "Y4BBr6", "space_group": "Pbam", "property": "Bader charges", "method": {"name": "r²SCAN+rVV10, with Bader's analysis of the density", "program": "our DFT code", "known_error": "In our tests on over 100 crystals, our DFT code's and VASP's mean charges of an element differed by 0.01 e in the median, and by about 0.3 e at most, in perchlorates, where our DFT code's match a calculation with all the electrons."}, "notes": ["A Bader charge is not an oxidation state: in a salt it's usually smaller, and in an alloy it also counts how the atoms share the space.", "Our own script averages the atoms' charges, and gives any maximum of the density on a bond between two like atoms of a non-metal or metalloid to those atoms.", "Electrons between the atoms, as in an electride, count as an atom's unless the density has a maximum there."], "caution": "The crystal's structure or ground state is in some doubt; see the notes after the results.", "structure": {"cell": {"a": 12.898, "b": 13.478, "c": 3.936}, "sites": [["Y", "4g", 0.1217, 0.1481, 0], ["Y", "4h", 0.1057, 0.9205, 0.5], ["B", "2a", 0, 0, 0], ["Br", "4g", 0.2402, 0.8236, 0], ["Br", "4h", 0.0126, 0.2635, 0.5], ["Br", "4h", 0.2354, 0.5743, 0.5]], "relaxed_in": "r²SCAN+rVV10", "starting_structure": "a guess, made by putting other elements into another crystal's structure, and relaxing or resizing it with learned potentials"}, "values": {"mean_charges_e": {"Y": 1.79, "B": -2.58, "Br": -0.76}, "mean_basin_volumes_Å3": {"Y": 15.7, "B": 26.2, "Br": 36.8}}, "ground_state": {"method": "r²SCAN+rVV10", "program": "our DFT code", "energy_above_hull_meV_per_atom": 6, "magnetic_order": "none"}, "notes_on_the_results": {"notes": ["The basins leave out 9% of the cell, where the density is under 0.001 electrons per bohr³.", "The remaining notes are on the crystal's structure and ground state.", "The crystal lies 6 meV per atom above another structure of this formula, a measured one (COD 8103478) in space group C2/c."]}, "run_times": {"this_property": ["Our DFT code, r²SCAN+rVV10 single point with Bader charges (22 atoms, 144 k-points): 49 s on 16 vCPUs (Intel Xeon)."]}}